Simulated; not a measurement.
{"formula": "YAgTeS", "space_group": "P2_1", "property": "band gap under pressure", "method": {"name": "r²SCAN+rVV10, from cells of slightly less and more volume with the shape and atoms relaxed, at 0 K", "program": "dft", "known_error": "In our tests of r²SCAN on nine mostly stiff crystals without moments, the gap's dE/d ln V was on average 1.0 eV from the measured one and its dE/dP 7 meV per GPa, though a soft crystal's error per GPa can be many times that."}, "notes": ["The slopes leave out spin–orbit coupling, which can change them.", "The remaining notes are on the crystal's structure and ground state.", "r²SCAN+rVV10 puts Cu's and Ag's filled d levels too high, so such a compound's gap is typically 0.6 to 1.1 eV too narrow, and can close."], "structure": {"cell": {"a": 4.334, "b": 6.839, "c": 6.831, "beta": 92.01}, "sites": [["Ag", "2a", 0.0036, 0, 0.2494], ["Y", "2a", 0.2254, 0.4734, 0.2917], ["Te", "2a", 0.2919, 0.1912, 0.944], ["S", "2a", 0.2567, 0.7821, 0.5474]], "relaxed_in": "r²SCAN+rVV10", "starting_structure": "a calculated one from the Open Quantum Materials Database"}, "values": {"gap_slope_with_pressure_meV_per_GPa": -32.8, "gap_slope_with_log_volume_eV": 1.96, "least_direct_gap_slope_with_log_volume_eV": 1.85, "hydrostatic_bulk_modulus_GPa": 59.8}, "ground_state": {"method": "r²SCAN+rVV10", "program": "dft", "energy_above_hull_meV_per_atom": 92, "band_gap_eV": 1.06, "band_gap_with_spin_orbit_eV": 1.0, "magnetic_order": "none"}, "notes_on_the_results": {"notes": ["With 2% less and more volume (steps of 0.02 in ln V), and the shape and atoms relaxed, the pressure changes by +1.25 and −1.15 GPa, which is a bulk modulus of 59.8 GPa. Each 1% of volume changes a by 0.37%, b by 0.25% and c by 0.37%, and the angles too.", "The r²SCAN+rVV10 gap changes by −39 meV when squeezed and by +40 meV when stretched, so dE/d ln V is 1.96 eV and dE/dP is −32.8 meV per GPa.", "The least direct gap changes by −36 meV when squeezed and by +38 meV when stretched, so its dE/d ln V is 1.85 eV and its dE/dP is −30.9 meV per GPa."]}, "run_times": {"this_property": ["r²SCAN+rVV10 relaxation in a fixed cell, 7 runs (8 atoms, 192 k-points): from 17 s (4 steps) to 40 s (5 steps) on 16 vCPUs, summing to 3.2 min.", "r²SCAN+rVV10 single point with band energies, 3 runs (8 atoms, bands at 69 k-points): from 25 s (54 k-points) to 26 s (48 k-points) on 4 vCPUs (Intel Xeon), summing to 77 s.", "Together these used 57 vCPU-minutes."]}}